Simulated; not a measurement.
{"formula": "Nb12In3Al", "space_group": "Pmmm", "property": "relaxed structure and formation energy", "method": {"name": "r²SCAN", "program": "dft", "known_error": "On alloys and other crystals with few anions or none in our tests, it missed measured formation enthalpies by 0.05 eV per atom and volumes by 1.5% on average. Its competing phases and elements may have used any of our builds. Put on one zero, their energies agreed within 0.13 meV per atom in nine of ten, but about one magnetic run in fifty ended in another state."}, "notes": ["A learned potential took the relaxation's first steps, and DFT finished it. No distortion of lower symmetry was looked for, except any that an order of spins or orbitals brings, so the crystal may be unstable against one.", "The hull is built from a list of measured and predicted phases of these elements, in the same method. Most of those were relaxed by a learned potential and then loosely by DFT, which in a few left the potential's cell as it was.", "In our tests the cohesive energies of 22 transition metals missed by 0.4 eV per atom on average, and a compound carries its elements' errors in proportion.", "The states at the Fermi level are averaged over about 0.1 eV.", "A label such as Nb1 counts that element's sites, in the structure's order.", "The formation energy is relative to bcc Nb, tetragonal In and fcc Al.", "Our list of phases has no other structure of this formula, so none was compared."], "values": {"formation_energy_eV_per_atom": -0.096, "energy_above_hull_meV_per_atom": 33, "cohesive_energy_eV_per_atom": 5.59, "band_gap_eV": 0.0, "states_at_fermi_level_per_eV_per_atom": 1.39, "unenhanced_sommerfeld_coefficient_mJ_per_K2_per_mol_of_atoms": 3.29, "density_g_per_cm3": 8.39, "volume_Å3_per_atom": 18.38, "magnetic_order": "none", "dimensions_of_bonding": 3, "is_polar": false, "nearest_neighbours_Å": {"Nb–Nb": 2.49, "Nb–Al": 2.86, "Nb–In": 2.95}, "neighbours": {"Nb1 and Nb3": "10 Nb (2 at 2.60 to 2.68 and 8 at 3.23 to 3.32 Å) and 4 In at 2.95 to 2.96 Å", "Nb2 and Nb4": "10 Nb (2 at 2.49 to 2.78 and 8 at 3.14 to 3.24 Å), 2 Al at 2.92 to 2.93 Å and 2 In at 2.97 Å", "Nb5": "10 Nb (2 at 2.59 to 2.69 and 8 at 3.14 to 3.32 Å), 1 Al at 2.86 Å and 3 In (2 at 2.96 and 1 at 3.02 Å)", "In1 and In2": "12 Nb at 2.95 to 3.02 Å [icosahedron]", "Al": "12 Nb (4 at 2.86, 4 at 2.92 and 4 at 2.93 Å) [distorted icosahedron]"}, "lowest_mixture_of_other_formulas": [{"formula": "Nb3In", "space_group": "P4/mmm", "share_of_atoms": 0.75, "formation_energy_eV_per_atom": -0.085, "structure_is_from": "Alexandria"}, {"formula": "Nb2Al", "space_group": "P4_2/mnm", "share_of_atoms": 0.188, "formation_energy_eV_per_atom": -0.349, "structure_is_from": "the Materials Project"}, {"formula": "Nb", "share_of_atoms": 0.062}], "energy_above_that_mixture_meV_per_atom": 33}, "structure": {"cell": {"a": 5.273, "b": 5.284, "c": 10.553}, "sites": [["Nb", "2i", 0.2461, 0, 0], ["Nb", "2j", 0.2635, 0, 0.5], ["Nb", "2r", 0, 0.5, 0.1263], ["Nb", "2r", 0, 0.5, 0.3795], ["Nb", "4v", 0.5, 0.2548, 0.258], ["In", "1f", 0.5, 0.5, 0], ["In", "2q", 0, 0, 0.2508], ["Al", "1h", 0.5, 0.5, 0.5]], "relaxed_in": "r²SCAN", "before_relaxation": {"source": "a calculated one from the Alexandria database", "space_group": "Pmmm", "cell": {"a": 5.309, "b": 5.312, "c": 10.581}, "sites": [["Nb", "2i", 0.248, 0, 0], ["Nb", "2j", 0.2605, 0, 0.5], ["Nb", "2r", 0, 0.5, 0.1256], ["Nb", "2r", 0, 0.5, 0.3786], ["Nb", "4v", 0.5, 0.2531, 0.2574], ["In", "1f", 0.5, 0.5, 0], ["In", "2q", 0, 0, 0.2505], ["Al", "1h", 0.5, 0.5, 0.5]]}}, "notes_on_the_results": {"notes": ["No lower state came from starting with parallel or opposed spins."]}, "run_times": {"relaxation_and_ground_state": ["The learned potential PET-MAD, first guess at the structure, which DFT may not use (16 atoms): 12 s on 4 vCPUs (Intel Xeon).", "r²SCAN single point, 2 runs (16 atoms): 39 s (36 k-points, spin-polarised) and 41 s (144 k-points, light settings) on 4 vCPUs (Intel Xeon).", "r²SCAN single point, 19 runs (16 atoms): from 11 s to 37 s (both of those: 144 k-points, spin-polarised, light settings) on 16 vCPUs, summing to 6.1 min.", "r²SCAN relaxation (16 atoms, 144 k-points, 6 steps): 33 s on 16 vCPUs (Intel Xeon).", "r²SCAN single point with band energies (16 atoms, 144 k-points, bands at 162 k-points): 19 s on 16 vCPUs (Intel Xeon).", "Together these used 2.0 vCPU-hours."]}}